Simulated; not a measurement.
{"material": "amorphous SiO₂/largely crystalline HfO₂ with an oxide layer of 75% Ga and 25% Pr", "family": "dipole layers between amorphous silica and largely crystalline hafnia", "design": {"dopant": "Ga", "codopant": "Pr", "share": 25}, "added_cations_1e14_per_cm2": {"Ga": 5.44, "Pr": 1.81}, "method": "Learned potentials made this structure. NEP89 quenched the two films, and PET-MAD relaxed them, and then, with every mass set to 25 u, melted the middle of the stack at 5000 K, held it at 3200 K for 4.5 ps, cooled it to 1400 K in 9 ps and then to 100 K, and relaxed it. r²SCAN in our DFT code at 500 eV (PAW, Γ point, dipole correction) then relaxed it for up to 12 steps, towards 0.12 eV/Å. Atoms tagged 0 stayed where the potentials put them, and those tagged 2 moved as one body. The undoped stacks' and crystalline oxides' values were calculated beforehand in our DFT code, with the same PAW files. A threshold shift is the vacuum step of a blank, which is the same stack with a layer of HfO₂, less this stack's. The learned potential is poor for open 4f shells, so it melted La in place of Pr, and only the DFT relaxation tells the two apart. There Pr is trivalent, with its 4f electrons held in the core, so their levels are left out of the gap.", "check_against_measurements": "This method missed its check: for six elements, differences between mean shifts were 0.32 V off, where 0.25 was allowed and predicting no change gives 0.44. That supports a large change's direction, and not its size. The other quantities are unchecked. No measured shift was compared for Ga. No measured shift was compared for Pr.", "limits": "There is no silicon channel, gate metal or fixed charge, and the layer was put at the interface by hand. The potentials have no explicit long-range electrostatics. PET-MAD's energies favour large dipoles more than r²SCAN's do, so it probably exaggerates differences between layers. The slab's free faces can set its gap. The melt's height is fixed by an assumed volume for each oxide, which the added thickness mostly repeats.", "note": "This is one small glass. Its step scatters from glass to glass by 0.6 to 1.2 V, depending on the layer, so only the mean of many is a prediction. A state's shares are as our DFT code divides it among the atoms, and another division would give other shares.", "caution": "Some of these results are doubtful; see the notes after them.", "zero_of_the_shifts": "The blank only adds HfO₂ to HfO₂, which should shift nothing, yet its vacuum step lies 0.26 ± 0.05 V from that of the stack with no layer, for an unknown cause. So the zero of these shifts is unsure by about that much, and those from the blank were mostly more negative than the measured ones. This layer's mean shift is negative from the blank and positive from the stack with no layer, so the calculation doesn't show which way it moves a threshold.", "threshold_shift_of_all_cells_V": {"mean": -0.034, "standard_error": 0.068, "cells": 127, "mean_from_the_stack_with_no_layer": 0.227}, "r2SCAN": {"vacuum_step_hafnia_less_silica_eV": -1.39, "slab_gap_eV": 4.175, "highest_filled_state_shares": {"O": 0.94, "Si": 0.0, "Hf": 0.03, "Ga": 0.02, "Pr": 0.0}, "lowest_empty_state_shares": {"O": 0.37, "Si": 0.0, "Hf": 0.63, "Ga": 0.0, "Pr": 0.0}, "threshold_shift_V": -0.516, "largest_force_left_eV_per_angstrom": 0.068, "dopants": {"Ga": {"effective_coordination_number": 4.4, "oxygen_bond_angstrom": 1.889, "share_of_its_oxygens_on_Si": 0.3, "share_of_its_oxygens_on_Hf": 0.6}, "Pr": {"effective_coordination_number": 5.19, "oxygen_bond_angstrom": 2.444, "share_of_its_oxygens_on_Si": 0.36, "share_of_its_oxygens_on_Hf": 0.64}}, "Si_O_Si_bridges": 43, "oxygens_on_one_Si": 10, "O_O_bonds": 0}, "structure_from_the_learned_potentials": {"cell_angstrom": [10.5, 10.5, 29.0], "elements": "O O O O O Si O Si O O O O Si O Si O Si O Si O O O O Si O Si Si Si O Si O O O Si O Si Si O Si Si O O Si O O Si O Si O O O O O O O Si Si O O O O Si O O O O O O Si O O Si O Hf O O O O Hf Hf O O Hf O O Hf O O Hf O Hf O O O O O Hf O Hf O O O O O O O Hf O O O Hf Hf Hf O O Hf O Hf Hf O O O Hf Hf Hf O O O O O O Hf Hf Hf O O Hf O O O O O O Hf O O O O O Ga Ga Pr Ga Ga O O O O O Ga Pr O Ga O", "tags": "00010111010101100110000000010110111000000010110111001100010111111011110112222121121122112121222212112222122121122112121222111122211211121111121211111111111111111111", "positions_angstrom": [[1.98, 3.914, 8.072], [7.871, 2.614, 8.19], [5.545, 5.747, 6.694], [4.958, 7.972, 10.397], [4.013, 0.08, 6.114], [0.45, 0.291, 11.953], [3.422, 4.381, 10.648], [9.816, 7.254, 14.133], [9.98, 6.447, 5.312], [8.088, 3.446, 10.62], [4.756, 4.007, 8.461], [5.264, 2.561, 10.865], [0.583, 4.335, 8.801], [7.256, 9.402, 9.981], [3.228, 10.126, 12.216], [0.914, 9.46, 9.051], [7.845, 2.907, 6.575], [4.336, 3.719, 12.991], [2.026, 0.016, 9.625], [8.814, 4.104, 6.054], [8.344, 1.584, 5.739], [6.611, 7.559, 8.371], [1.002, 4.284, 5.658], [5.262, 9.753, 6.73], [1.362, 9.98, 6.538], [8.335, 0.04, 6.262], [10.143, 5.045, 6.152], [8.206, 10.296, 10.964], [5.351, 8.254, 6.106], [7.438, 4.839, 11.117], [9.706, 9.807, 11.566], [2.798, 0.661, 8.365], [0.378, 6.39, 15.012], [4.776, 7.53, 11.932], [1.692, 10.032, 12.738], [9.176, 7.733, 5.95], [5.084, 4.227, 6.892], [10.095, 8.07, 7.247], [2.203, 3.553, 6.484], [0.196, 9.522, 7.603], [6.27, 3.27, 6.324], [4.989, 9.603, 8.317], [4.966, 2.296, 12.476], [9.394, 0.018, 7.517], [8.73, 1.045, 10.082], [4.869, 3.952, 10.051], [2.123, 1.965, 6.179], [3.281, 4.728, 12.24], [7.365, 0.087, 12.269], [6.015, 5.067, 10.388], [6.756, 10.362, 6.601], [8.835, 9.25, 5.333], [3.763, 6.303, 12.3], [9.208, 4.874, 16.706], [10.26, 2.956, 8.974], [2.582, 0.539, 6.766], [6.294, 7.138, 6.824], [4.123, 8.851, 12.799], [7.734, 7.048, 6.143], [7.07, 4.78, 12.716], [8.527, 5.988, 10.79], [9.994, 5.686, 11.477], [10.219, 6.931, 12.532], [1.872, 4.31, 12.87], [1.156, 0.967, 10.632], [10.331, 5.324, 7.755], [3.951, 1.016, 12.614], [0.523, 5.204, 10.25], [8.774, 2.518, 9.497], [6.199, 2.076, 13.51], [3.7, 4.014, 6.076], [5.953, 8.687, 9.322], [5.588, 7.5, 20.039], [1.927, 7.269, 22.16], [5.425, 0.586, 23.688], [0.177, 0.9, 21.862], [5.424, 3.393, 23.626], [8.562, 4.749, 19.546], [8.928, 2.019, 22.155], [9.058, 0.829, 18.304], [0.349, 7.712, 17.549], [1.925, 0.586, 23.683], [3.943, 4.155, 19.731], [0.916, 4.968, 18.155], [5.428, 8.646, 23.634], [5.428, 7.27, 22.165], [7.727, 9.919, 18.367], [4.67, 7.848, 17.503], [3.678, 9.935, 23.26], [1.852, 7.49, 20.038], [0.178, 9.937, 23.258], [5.381, 0.342, 17.318], [3.676, 0.901, 21.868], [8.927, 5.834, 23.685], [5.422, 5.833, 23.688], [7.181, 8.678, 21.683], [4.026, 1.099, 18.37], [0.176, 6.153, 21.866], [0.086, 8.288, 19.446], [1.981, 3.175, 19.709], [1.925, 5.833, 23.681], [3.676, 6.153, 21.865], [1.923, 3.394, 23.621], [7.176, 6.154, 21.873], [8.75, 2.836, 14.617], [3.67, 3.423, 21.671], [0.174, 4.682, 23.25], [3.661, 5.883, 18.725], [0.176, 8.674, 21.68], [6.476, 4.82, 15.226], [2.001, 3.352, 17.213], [3.673, 4.683, 23.252], [5.425, 2.019, 22.159], [0.113, 10.131, 18.799], [9.738, 4.426, 12.465], [7.178, 9.936, 23.264], [9.522, 0.788, 16.327], [1.925, 2.018, 22.152], [4.568, 5.75, 16.827], [1.93, 8.644, 23.629], [8.925, 3.395, 23.624], [0.172, 3.424, 21.667], [0.318, 3.327, 13.63], [3.738, 7.963, 19.385], [10.454, 3.79, 19.551], [10.489, 2.566, 17.996], [7.175, 3.427, 21.673], [7.177, 0.904, 21.874], [8.928, 8.646, 23.637], [2.984, 4.836, 16.198], [3.041, 9.293, 15.398], [7.175, 4.684, 23.257], [6.331, 9.084, 17.246], [7.164, 6.349, 19.392], [7.816, 2.491, 17.647], [8.931, 0.587, 23.685], [7.098, 3.277, 19.385], [8.872, 2.169, 20.014], [4.015, 3.264, 17.958], [3.365, 9.861, 19.052], [8.905, 7.354, 20.013], [3.685, 8.677, 21.678], [5.044, 6.857, 15.068], [8.928, 7.272, 22.165], [6.306, 9.309, 15.256], [10.488, 1.451, 12.984], [8.274, 6.701, 14.615], [9.845, 8.845, 14.505], [2.436, 1.355, 17.142], [7.149, 3.516, 14.076], [4.574, 8.637, 14.828], [8.175, 0.124, 14.32], [9.354, 2.949, 16.421], [0.226, 6.027, 16.791], [5.304, 2.188, 19.91], [5.82, 4.806, 20.079], [3.164, 9.904, 10.609], [7.484, 7.294, 17.526], [6.399, 5.088, 17.779], [7.663, 5.752, 16.424], [1.134, 9.8, 16.263], [6.222, 7.395, 12.576], [6.554, 6.283, 13.938], [0.69, 3.253, 15.596]]}, "structure_after_r2SCAN": {"cell_angstrom": [10.5, 10.5, 29.0], "elements": "O O O O O Si O Si O O O O Si O Si O Si O Si O O O O Si O Si Si Si O Si O O O Si O Si Si O Si Si O O Si O O Si O Si O O O O O O O Si Si O O O O Si O O O O O O Si O O Si O Hf O O O O Hf Hf O O Hf O O Hf O O Hf O Hf O O O O O Hf O Hf O O O O O O O Hf O O O Hf Hf Hf O O Hf O Hf Hf O O O Hf Hf Hf O O O O O O Hf Hf Hf O O Hf O O O O O O Hf O O O O O Ga Ga Pr Ga Ga O O O O O Ga Pr O Ga O", "tags": "00010111010101100110000000010110111000000010110111001100010111111011110112222121121122112121222212112222122121122112121222111122211211121111121211111111111111111111", "positions_angstrom": [[1.98, 3.914, 8.072], [7.871, 2.614, 8.19], [5.545, 5.747, 6.694], [4.945, 7.959, 10.351], [4.013, 0.08, 6.114], [0.5, 0.267, 11.933], [3.514, 4.423, 10.646], [10.011, 7.335, 14.002], [9.98, 6.447, 5.312], [8.161, 3.432, 10.639], [4.756, 4.007, 8.461], [5.342, 2.587, 10.869], [0.583, 4.335, 8.801], [7.258, 9.402, 9.978], [3.31, 10.132, 12.209], [0.914, 9.46, 9.051], [7.845, 2.907, 6.575], [4.397, 3.726, 12.997], [2.045, 0.0, 9.621], [8.814, 4.104, 6.054], [8.344, 1.584, 5.739], [6.611, 7.559, 8.371], [1.002, 4.284, 5.658], [5.262, 9.753, 6.73], [1.362, 9.98, 6.538], [8.335, 0.04, 6.262], [10.143, 5.045, 6.152], [8.226, 10.299, 10.943], [5.351, 8.254, 6.106], [7.521, 4.85, 11.069], [9.733, 9.807, 11.561], [2.798, 0.661, 8.365], [0.638, 6.519, 14.83], [4.863, 7.547, 11.898], [1.761, 10.047, 12.734], [9.176, 7.733, 5.95], [5.084, 4.227, 6.892], [10.095, 8.07, 7.247], [2.203, 3.553, 6.484], [0.196, 9.522, 7.603], [6.27, 3.27, 6.324], [4.989, 9.603, 8.317], [5.046, 2.312, 12.479], [9.394, 0.018, 7.517], [8.768, 1.02, 10.039], [4.942, 3.968, 10.042], [2.123, 1.965, 6.179], [3.378, 4.758, 12.232], [7.399, 0.152, 12.235], [6.111, 5.069, 10.321], [6.756, 10.362, 6.601], [8.835, 9.25, 5.333], [3.87, 6.321, 12.316], [9.57, 4.921, 16.494], [10.26, 2.956, 8.974], [2.582, 0.539, 6.766], [6.294, 7.138, 6.824], [4.249, 8.878, 12.751], [7.734, 7.048, 6.143], [7.143, 4.804, 12.667], [8.597, 6.005, 10.733], [10.068, 5.746, 11.423], [10.347, 7.037, 12.393], [1.94, 4.339, 12.778], [1.186, 0.965, 10.619], [10.331, 5.324, 7.755], [4.025, 1.033, 12.592], [0.581, 5.212, 10.22], [8.788, 2.502, 9.486], [6.276, 2.115, 13.527], [3.7, 4.014, 6.076], [5.958, 8.691, 9.313], [6.0, 7.538, 19.828], [2.351, 7.288, 21.949], [5.849, 0.605, 23.477], [0.601, 0.918, 21.651], [5.848, 3.412, 23.415], [8.978, 4.776, 19.373], [9.352, 2.038, 21.944], [9.446, 0.861, 18.138], [0.783, 7.752, 17.348], [2.349, 0.605, 23.472], [4.349, 4.169, 19.515], [1.273, 5.009, 17.97], [5.852, 8.665, 23.423], [5.852, 7.289, 21.954], [8.119, 9.963, 18.199], [5.047, 7.868, 17.297], [4.102, 9.954, 23.048], [2.266, 7.518, 19.834], [0.602, 9.956, 23.047], [5.774, 0.383, 17.109], [4.1, 0.919, 21.657], [9.351, 5.853, 23.474], [5.846, 5.851, 23.477], [7.605, 8.697, 21.472], [4.399, 1.134, 18.132], [0.6, 6.171, 21.655], [0.509, 8.32, 19.247], [2.401, 3.195, 19.477], [2.349, 5.852, 23.47], [4.1, 6.172, 21.654], [2.347, 3.412, 23.41], [7.6, 6.173, 21.662], [8.889, 2.871, 14.528], [4.094, 3.442, 21.46], [0.598, 4.701, 23.039], [4.067, 5.9, 18.538], [0.6, 8.692, 21.469], [6.67, 4.89, 15.18], [2.343, 3.374, 17.004], [4.097, 4.702, 23.041], [5.849, 2.038, 21.948], [0.518, 10.157, 18.56], [9.802, 4.535, 12.467], [7.602, 9.955, 23.053], [9.864, 0.85, 16.154], [2.349, 2.037, 21.941], [4.919, 5.708, 16.625], [2.354, 8.663, 23.418], [9.349, 3.414, 23.413], [0.596, 3.443, 21.456], [0.405, 3.341, 13.51], [4.149, 7.985, 19.178], [10.841, 3.825, 19.363], [10.868, 2.602, 17.82], [7.599, 3.446, 21.462], [7.601, 0.923, 21.663], [9.352, 8.664, 23.426], [3.261, 4.927, 16.008], [3.34, 9.42, 15.287], [7.599, 4.703, 23.046], [6.702, 9.1, 17.116], [7.576, 6.376, 19.221], [8.184, 2.519, 17.476], [9.355, 0.606, 23.474], [7.485, 3.33, 19.201], [9.278, 2.19, 19.82], [4.404, 3.337, 17.697], [3.792, 9.897, 18.861], [9.34, 7.382, 19.805], [4.109, 8.696, 21.467], [5.27, 6.9, 14.907], [9.352, 7.291, 21.954], [6.646, 9.284, 15.131], [10.519, 1.443, 12.934], [8.494, 6.726, 14.478], [10.015, 8.92, 14.405], [2.788, 1.394, 16.937], [7.265, 3.544, 14.033], [4.846, 8.698, 14.788], [8.386, 0.214, 14.233], [9.662, 2.994, 16.285], [0.612, 6.059, 16.587], [5.693, 2.232, 19.672], [6.21, 4.84, 19.934], [3.188, 9.905, 10.603], [7.866, 7.336, 17.352], [6.835, 5.097, 17.668], [8.014, 5.79, 16.266], [1.341, 9.818, 16.088], [6.357, 7.42, 12.429], [6.755, 6.35, 13.812], [0.959, 3.291, 15.417]]}, "notes_on_the_results": {"known_limit": "Where our DFT code holds a lanthanide's 4f shell in the core, it uses pslibrary's PAW files with an added f projector. That projector was set by agreement with VASP, so a repeat in VASP isn't wholly independent. "}, "run_times": ["melt and quench of 2 cells with the learned potential PET-MAD, 64 runs (164 atoms): 2,189 to 5,315 s each on 4 vCPUs (AMD EPYC, Intel Xeon).", "r²SCAN relaxation in our DFT code, 127 runs (164 atoms): 112 to 1,288 s each on 16 vCPUs (AMD EPYC, Intel Xeon).", "HSE06 single point in our DFT code, 4 runs (164 atoms): 423 to 804 s each on 16 vCPUs (AMD EPYC, Intel Xeon).", "r²SCAN relaxation in our DFT code (164 atoms): 599 s on 16 vCPUs (AMD EPYC)."]}